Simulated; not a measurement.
{"formula": "Ti2GaN", "space_group": "P6_3/mmc", "property": "surface energy and work function", "of": {"face": "(0 0 0 1)", "terminations": ["Ga, with Ti at 2.16 Å beneath it as cut", "Ti, with N at 1.15 Å beneath it as cut"]}, "method": {"name": "r²SCAN on a slab", "program": "dft", "known_error": "In our r²SCAN tests, work functions were 0.2 eV too low on average and up to 0.7 (37 faces of 16 crystals), and five elements' mean surface energies within 21% of measurement; compounds' are untested."}, "notes": ["The surface stress is rough: in our test on one face of a metal, it went from 0.8 to 1.9 N/m with the mesh and the thickness.", "The cut breaks 38.6 Ti–Ga (2.77 Å) bonds per nm², for the two new faces together.", "The slab's two sides differ, so its energy and stress are their means, and any pair of numbers is in the order of the terminations.", "The slab is bare and stoichiometric. A learned potential (PET-OMat) chose its cut and starting positions, from which r²SCAN relaxed it, with its middle held. A reconstruction may have been missed, and no other thickness was tried."], "structure": {"cell": {"a": 2.997, "c": 13.263}, "sites": [["Ti", "4f", "1/3", "2/3", 0.5869], ["Ga", "2c", "1/3", "2/3", 0.25], ["N", "2a", 0, 0, 0]], "relaxed_in": "r²SCAN", "starting_structure": "a calculated one from the Materials Project", "slab": {"atoms": 8, "thickness_A": 13.3, "surface_cell": {"a": 3.0, "b": 3.0, "gamma": 120.0}}}, "values": {"mean_surface_energy_J_per_m2": 2.48, "work_function_eV": [4.2, 4.77], "mean_tensile_surface_stress_averaged_over_directions_N_per_m": 2.0, "outer_atoms_move_out_from_slab_middle_A": [{"Ga": 0.02}, {"Ti": -0.03}]}, "ground_state": {"method": "r²SCAN", "program": "dft", "energy_above_hull_meV_per_atom": 0, "magnetic_order": "none"}, "run_times": {"this_property": ["The learned potential PET-OMat, first guess at the structure, which DFT may not use (8 atoms): 14 s on 4 vCPUs (Intel Xeon).", "The learned potential PET-OMat, screening and relaxations of candidate slabs, 3 runs (at most 112 atoms): from 30 s (1 face) to 4.3 min (13 faces) on 16 vCPUs (AMD EPYC), summing to 5.5 min.", "r²SCAN relaxation in a fixed cell, 4 runs (cell with vacuum): from 3.8 min (32 atoms, 39 k-points, 5 steps) to 27 min (80 atoms, 21 k-points, 7 steps) on 16 vCPUs, summing to 48 min.", "r²SCAN relaxation in a fixed cell (8 atoms, 169 k-points, cell with vacuum, 4 steps): 32 s on 4 vCPUs (AMD EPYC).", "r²SCAN single point, 6 runs: from 69 s (16 atoms, 1,250 k-points) to 6.6 min (80 atoms, 40 k-points, cell with vacuum) on 16 vCPUs, summing to 17 min.", "r²SCAN single point, 4 runs (8 atoms): from 12 s (1,805 k-points) to 3.4 min (1,976 k-points) on 4 vCPUs, summing to 4.9 min.", "Together these used 19 vCPU-hours.", "These runs were for 5 cuts of its faces together."]}}